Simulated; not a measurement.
{"formula": "Na2LiPbBr5", "space_group": "Cmc2_1", "property": "relaxed structure and formation energy", "method": {"name": "r²SCAN+rVV10", "program": "dft"}, "notes": ["The values with spin–orbit coupling rest on a further run, with no atom moved. All the others leave it out. In our tests on four compounds of Pb, formation energies lay 0.12 eV per atom below measured enthalpies on average without the coupling, and 0.03 below with it.", "The hull is built from a list of measured and predicted phases of these elements, in the same method. Most of those were relaxed by a learned potential and then loosely by DFT, which in a few left the potential's cell as it was.", "Without spin–orbit coupling, which lowers free atoms of Tl, Pb, Bi and Po, the cohesive energy is too high.", "A label such as Na1 counts that element's sites, in the structure's order.", "The formation energy is relative to bcc Na, bcc Li, fcc Pb and solid Br₂.", "Our list of phases has no other structure of this formula, so none was compared.", "Without spin–orbit coupling, the gap in r²SCAN+rVV10 of a halide of Tl or Pb is typically about 10% too narrow.", "With spin–orbit coupling a gap in r²SCAN+rVV10 is usually too narrow, so it needn't be nearer the real one than the gap without."], "values": {"formation_energy_eV_per_atom": -1.477, "energy_above_hull_meV_per_atom": 60, "cohesive_energy_eV_per_atom": 3.08, "band_gap_eV": 3.69, "gap_is_direct": false, "least_direct_gap_eV": 3.92, "density_g_per_cm3": 4.18, "volume_Å3_per_atom": 29.11, "magnetic_order": "none", "formation_energy_with_spin_orbit_eV_per_atom": -1.444, "band_gap_with_spin_orbit_eV": 3.02, "least_direct_gap_with_spin_orbit_eV": 3.17, "dimensions_of_bonding": 3, "is_polar": true, "nearest_neighbours_Å": {"Li–Br": 2.42, "Na–Br": 2.89, "Pb–Br": 3.0}, "neighbours": {"Na1": "5 Br (1 at 2.89, 2 at 2.93 and 2 at 3.00 Å) [NaBr₅ square pyramid]", "Na2": "6 Br (2 at 3.06, 2 at 3.13 and 2 at 3.18 Å) [NaBr₆ trigonal prism; 1 more Br at 3.78 Å]", "Li": "4 Br (1 at 2.42, 2 at 2.48 and 1 at 2.55 Å) [LiBr₄ tetrahedron, angles 103 to 114°]", "Pb": "6 Br at 3.00 to 3.05 Å [PbBr₆ octahedron, angles 81 to 101°]", "Br1": "2 Li at 2.48 Å (114° apart), 1 Na at 2.89 Å and 1 Pb at 3.03 Å", "Br2": "1 Li at 2.55 Å and 2 Pb at 3.00 Å", "Br3": "2 Pb at 3.02 Å and 2 Na at 3.13 Å", "Br4": "4 Na (2 at 3.00 and 2 at 3.18 Å) and 1 Pb at 3.05 Å", "Br5": "1 Li at 2.42 Å and 4 Na (2 at 2.93 and 2 at 3.06 Å)"}, "shortest_distances_of_other_pairs_Å": {"Li–Pb": 3.8}, "lowest_mixture_of_other_formulas": [{"formula": "NaBr", "space_group": "Fm-3m", "share_of_atoms": 0.444, "formation_energy_eV_per_atom": -1.8, "structure_is_from": "the Materials Project"}, {"formula": "PbBr2", "space_group": "Pnma", "share_of_atoms": 0.333, "formation_energy_eV_per_atom": -1.055, "structure_is_from": "the Materials Project"}, {"formula": "LiBr", "space_group": "Fm-3m", "share_of_atoms": 0.222, "formation_energy_eV_per_atom": -1.736, "structure_is_from": "the Materials Project"}], "energy_above_that_mixture_meV_per_atom": 60}, "structure": {"cell": {"a": 4.174, "b": 19.068, "c": 13.166}, "sites": [["Na", "4a", 0, 0.0713, 0], ["Na", "4a", 0, 0.1087, 0.3201], ["Li", "4a", 0, 0.4338, 0.225], ["Pb", "4a", 0, 0.2122, 0.6084], ["Br", "4a", 0, 0.0537, 0.6245], ["Br", "4a", 0, 0.3038, 0.27], ["Br", "4a", 0, 0.3037, 0.9443], ["Br", "4a", 0, 0.3705, 0.6404], ["Br", "4a", 0, 0.4996, 0.3823]], "relaxed_in": "r²SCAN+rVV10", "before_relaxation": {"source": "a calculated one from the Alexandria database", "space_group": "Cmc2_1", "cell": {"a": 4.247, "b": 19.3, "c": 13.847}, "sites": [["Na", "4a", 0, 0.0591, 0], ["Na", "4a", 0, 0.1105, 0.3038], ["Li", "4a", 0, 0.4243, 0.2247], ["Pb", "4a", 0, 0.2163, 0.5907], ["Br", "4a", 0, 0.0599, 0.6272], ["Br", "4a", 0, 0.2918, 0.2462], ["Br", "4a", 0, 0.3042, 0.9347], ["Br", "4a", 0, 0.3742, 0.6277], ["Br", "4a", 0, 0.4973, 0.3717]]}}, "notes_on_the_results": {"notes": ["DFT reaches this structure both by itself and after a learned potential has taken the relaxation's first steps. No distortion of lower symmetry was looked for, except any that an order of spins or orbitals brings, so the crystal may be unstable against one.", "Through its 5 Br, Na1 shares edges with 4 Na, and corners with 4 Na (Na–Br–Na 150 to 160°), 4 Li and 3 Pb. Through its 6 Br, Na2 shares faces with 2 Na, edges with 2 Na and 1 Pb, and corners with 4 Na (Na–Br–Na 150 to 160°), 2 Li and 4 Pb. Through its 4 Br, Li shares edges with 2 Pb, and corners with 6 Na and 2 Li (Li–Br–Li 114°). Through its 6 Br, Pb shares edges with 1 Na, 2 Li and 2 Pb, and corners with 7 Na.", "No moments survive from a start with parallel spins.", "The band gap is indirect, from a point near k = (0.2, 1, 0) to Γ. The least direct gap lies at a point near k = (0, 0.77, 0). Here k is in the reciprocal axes of the conventional cell."], "on_the_method": {"known_error": "On compounds with a large volume per atom in our tests, it missed measured formation enthalpies by 0.06 eV per atom and volumes by 1.7% on average. Its competing phases and elements may have used any of our builds. Put on one zero, their energies agreed within 0.13 meV per atom in nine of ten, but about one magnetic run in fifty ended in another state."}}, "run_times": {"relaxation_and_ground_state": ["The learned potential PET-MAD, first guess at the structure, which DFT may not use (18 atoms): 16 s on 4 vCPUs (AMD EPYC).", "r²SCAN+rVV10 single point, 3 runs (18 atoms): from 11 s (10 k-points) to 17 s (20 k-points, spin-polarised) on 4 vCPUs (AMD EPYC), summing to 44 s.", "r²SCAN+rVV10 single point (18 atoms, 80 k-points): 13 s on 16 vCPUs (Intel Xeon).", "r²SCAN+rVV10 relaxation (18 atoms, 20 k-points, 6 steps): 19 s on 16 vCPUs (Intel Xeon).", "r²SCAN+rVV10 relaxation (18 atoms, 10 k-points, 5 steps): 12 s on 4 vCPUs (AMD EPYC).", "r²SCAN+rVV10 single point with band energies, 2 runs (18 atoms, 20 k-points): 8 s (bands at 48 k-points) and 8 s (bands at 15 k-points) on 16 vCPUs.", "r²SCAN+rVV10 single point with band energies (18 atoms, 20 k-points, bands at 8 k-points): 10 s on 4 vCPUs (AMD EPYC).", "r²SCAN+rVV10+SOC single point with band energies, 2 runs (18 atoms, 10 k-points): 12 s (bands at 12 k-points) and 28 s (with a search for the band edges over many further k-points) on 16 vCPUs.", "Together these used 29 vCPU-minutes."]}}